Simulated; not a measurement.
{"formula": "Ca3Au2Ga", "space_group": "P4/mmm", "property": "electric field gradients and quadrupole couplings", "method": {"name": "r²SCAN", "program": "dft", "known_error": "These runs use's own PAW data, which differ from the ground state's."}, "notes": ["The gradients are for atoms at rest. Vzz is the tensor's principal value of largest size. A coupling is the size of eQVzz/h, for the isotope's tabulated quadrupole moment Q (Stone, IAEA, INDC(NDS)-0833, 2021). A site's number counts its element's sites in the structure's order.", "Spin–orbit coupling is left out, which can move the gradients at and beside Au. In our tests it moved some heavy elements' by next to nothing, and Bi's in Bi₂Se₃ by over half."], "caution": "Some of these results are doubtful; see the notes after them.", "structure": {"cell": {"a": 3.567, "c": 11.219}, "sites": [["Ca", "1a", 0, 0, 0], ["Ca", "2g", 0, 0, 0.3277], ["Au", "2h", 0.5, 0.5, 0.1661], ["Ga", "1d", 0.5, 0.5, 0.5]], "relaxed_in": "r²SCAN", "starting_structure": "a calculated one from the Alexandria database"}, "values": {"sites": {"Ca1": {"Vzz_1e21_V_per_m2": -0.64, "asymmetry": 0.0, "isotope": "43Ca", "quadrupole_coupling_size_MHz": 0.627, "highest_NQR_line_MHz": 0.134}, "Ca2": {"Vzz_1e21_V_per_m2": -0.07, "asymmetry": 0.0, "isotope": "43Ca", "quadrupole_coupling_size_MHz": 0.073, "highest_NQR_line_MHz": 0.016}, "Au": {"Vzz_1e21_V_per_m2": -3.09, "asymmetry": 0.0, "Vzz_axis": "along c", "isotope": "197Au", "quadrupole_coupling_size_MHz": 40.9, "highest_NQR_line_MHz": 20.5}, "Ga": {"Vzz_1e21_V_per_m2": -4.7, "asymmetry": 0.0, "isotope": "69Ga", "quadrupole_coupling_size_MHz": 19.5, "highest_NQR_line_MHz": 9.73}}}, "ground_state": {"method": "r²SCAN", "program": "dft", "energy_above_hull_meV_per_atom": 51, "magnetic_order": "none"}, "notes_on_the_results": {"notes": ["At Au, a coarser mesh of k-points changes the gradient by 17%.", "By Löwdin's projections in the DFT code, Au's d orbitals hold 9.70 electrons, and dxy + dx²−y² − (dxz + dyz)/2 − dz² is 0.00, with z along the axis of Vzz. These counts move charge from anions to cations, so they compare only between sites with like neighbours, and to about 0.03 electron. A positive imbalance makes Vzz more positive, but uneven p orbitals, which aren't counted, often outweigh it.", "The gradient at Au is less sure than the known error says. Those of linear gold(I) were 11 to 38% too small, and those of square-planar gold(III) up to 1.9 mm/s off, most of all where the measured one is near zero.", "At Ca1, Ca2 and Ga, a coarser mesh of k-points may change the gradient by up to a quarter, or by 0.04 × 10²¹ V/m² where it is small."]}, "run_times": {"this_property": ["r²SCAN single point with electric field gradients (6 atoms, 2,560 k-points): 55 s on 4 vCPUs (Intel Xeon).", "r²SCAN single point with electric field gradients on a coarser k-mesh as a check (6 atoms, 1,296 k-points): 53 s on 4 vCPUs (Intel Xeon).", "r²SCAN single point (6 atoms, 588 k-points): 20 s on 4 vCPUs (AMD EPYC).", "Together these used 8.5 vCPU-minutes."]}}